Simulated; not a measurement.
{"material": "amorphous Sn₇₅Zn₂₅ oxide", "family": "amorphous oxide semiconductors", "design": {"base": "Sn", "second": "Zn", "second_percent": 25, "third": null, "third_percent": 0, "fourth": null, "fourth_percent": 0}, "nominal_atomic_percent": {"O": 63.64, "Sn": 27.27, "Zn": 9.09}, "method": "One cell of this glass, which learned potentials quenched from the melt and DFT then relaxed. One cell's values scatter about the glass's. Springs kept the hot anions from pairing. So fast a quench leaves more disorder than a real glass has, and the composition may really crystallise or unmix. VASP then calculated the cells in r²SCAN+rVV10 at one k-point, without spin. A cell counts as relaxed if no force is over 0.15 eV/Å. A learned potential proposes how the ions follow a strain or a field, and directions in which it slides are pinned. That can leave one cell's modulus a fifth too high. The moduli are Voigt's averages, an upper bound. Neighbours are counted within 1.32 times the cation's usual distance to its three nearest anions, and their means are over the cations. The mean bond length averages each kind of bond's median. The formation energy is from the elements' crystals and molecules, whose runs had their own cutoff and k-meshes, with no correction. The electrons' responses are plain r²SCAN's. ε∞ is from our DFT code, by perturbation theory on a 3×3×3 mesh, with the cells as VASP had relaxed them. The ions' part of κ is VASP's, with Born charges from a finite field at one k-point. The spectrum is VASP's, of independent electrons on a 3×3×3 mesh, with the empty bands raised by HSE06's shift. Tauc's line is fitted where α is 30,000 to 200,000 per cm, and no gap is given where it ends well below the cells' lowest transitions. The index is at 633 nm, from our DFT code's ε∞, with that spectrum's dispersion.", "check_against_measurements": {"summary": "Against measurements on dense films and bulk glasses of oxides and oxynitrides, this method's mean error, and its root-mean-square error in a change, were: density 1% low and 5% (45 cases); Young's modulus 18% low and 21% (29 cases); index 1% high and 3% (34 cases); dielectric constant κ 3% low and 37% (76 cases); Tauc gap 13% low and 23% (31 cases, and 1 with no value). Over amorphous materials of all sorts, they were 1% high and 2% for 50 bond lengths, and 1% high and 13% for 53 coordination numbers. No formation energy or thermal conductivity was compared. Those cases had ε∞ from VASP's finite field at one k-point, so the index and κ with our DFT code's ε∞ haven't been compared with measurements.", "properties": {"density": {"bar": "met", "least_change_taken_as_resolved": "12%"}, "Young's modulus": {"bar": "missed, with an error in a change of 21% (23% among films), against a bar of 11% and 64% for predicting no change", "least_change_taken_as_resolved": "26%"}, "refractive index": {"bar": "missed, with an error in a change of 4.1% among films, against a bar of 3.5% and 19% for predicting no change", "least_change_taken_as_resolved": "7%"}, "dielectric constant κ": {"bar": "missed, with an error in a change of 37% (45% among films), against a bar of 15% and 90% for predicting no change", "least_change_taken_as_resolved": "57%"}, "mean bond length": {"bar": "missed, with an error in a change of 2.7% among films, against a bar of 2% and 22% for predicting no change", "least_change_taken_as_resolved": "4%"}, "mean coordination number": {"bar": "missed, with an error in a change of 13% (15% among films), against a bar of 10% and 69% for predicting no change", "least_change_taken_as_resolved": "17%"}}}, "atoms_in_the_cell": {"O": 63, "Sn": 27, "Zn": 9}, "density_g_per_cm3": 6.402, "youngs_modulus_gpa": 116.96, "mean_coordination": 5.5, "mean_bond_length_angstrom": 2.05, "formation_energy_ev_per_atom": -1.727, "static_dielectric_constant": 14.384, "refractive_index": 2.126, "bulk_modulus_gpa": 112.55, "shear_modulus_gpa": 44.076, "electronic_dielectric_constant": 4.282, "hse06_gap_between_levels_at_gamma_ev": 2.34, "failures": [], "structure_from_the_learned_potential": {"cubic_cell_side_angstrom": 10.785, "positions_angstrom": {"O": [[4.927, 1.142, 1.321], [1.251, 4.765, 10.516], [10.579, 5.813, 5.051], [4.443, 8.245, 4.629], [7.201, 3.788, 2.215], [3.114, 3.013, 1.359], [1.41, 7.164, 7.645], [10.779, 0.724, 0.696], [9.775, 6.582, 9.63], [6.159, 8.572, 10.352], [9.409, 9.934, 3.086], [2.013, 7.269, 4.458], [2.654, 6.884, 10.519], [2.592, 5.79, 2.321], [5.667, 6.497, 3.007], [9.728, 9.139, 8.448], [10.566, 4.342, 2.72], [2.7, 0.027, 0.734], [8.328, 7.404, 3.712], [7.175, 0.202, 8.371], [0.129, 4.39, 8.047], [3.704, 3.782, 9.664], [9.474, 0.193, 6.041], [4.171, 8.53, 1.573], [1.974, 1.78, 9.461], [5.992, 4.076, 7.265], [7.089, 8.424, 8.028], [4.829, 6.231, 8.365], [6.653, 0.865, 3.258], [0.925, 8.729, 10.657], [9.086, 3.509, 10.557], [9.587, 8.243, 6.124], [5.047, 5.537, 0.386], [7.367, 5.691, 9.419], [9.636, 1.687, 3.278], [4.613, 2.679, 4.153], [9.722, 2.942, 5.756], [7.774, 6.915, 0.944], [7.849, 0.878, 0.562], [6.296, 2.86, 10.209], [6.672, 8.949, 2.376], [9.78, 1.027, 8.929], [6.82, 7.093, 5.827], [1.441, 1.571, 3.549], [4.014, 0.033, 3.863], [2.663, 4.664, 7.171], [10.605, 6.999, 1.836], [4.641, 10.322, 6.779], [3.721, 8.864, 9.016], [3.986, 1.951, 6.535], [1.875, 9.907, 6.0], [7.114, 1.744, 5.65], [7.742, 4.737, 4.711], [8.404, 2.993, 8.092], [4.609, 5.197, 5.037], [1.777, 4.172, 4.591], [7.083, 9.875, 5.258], [8.645, 5.358, 7.096], [1.457, 2.055, 6.994], [4.321, 0.637, 9.114], [1.455, 9.475, 2.86], [9.066, 9.061, 0.135], [1.301, 10.201, 8.443]], "Sn": [[5.514, 9.767, 8.647], [3.472, 3.66, 5.606], [8.728, 6.455, 5.448], [2.727, 9.22, 4.326], [8.341, 0.534, 4.33], [5.769, 7.305, 1.158], [0.619, 6.721, 10.738], [2.794, 0.562, 7.583], [3.546, 1.65, 10.685], [2.919, 8.988, 0.082], [10.564, 10.3, 9.965], [7.966, 7.685, 9.763], [5.281, 0.932, 5.266], [8.017, 1.759, 9.6], [8.287, 9.707, 7.052], [0.291, 0.245, 2.525], [6.402, 8.141, 4.224], [0.52, 8.835, 7.109], [6.649, 2.058, 1.541], [0.145, 3.012, 4.202], [0.863, 6.002, 3.351], [8.835, 8.319, 2.011], [5.637, 4.6, 9.269], [1.801, 3.541, 8.629], [9.15, 4.732, 8.968], [7.756, 3.573, 6.311], [3.117, 4.892, 0.613]], "Zn": [[10.326, 1.695, 7.17], [3.157, 7.026, 8.44], [5.532, 5.944, 6.628], [9.049, 4.022, 1.595], [3.306, 1.849, 2.94], [6.148, 4.67, 3.632], [5.156, 10.229, 2.227], [0.93, 5.55, 6.596], [3.783, 6.481, 3.812]]}}, "structure_relaxed_by_dft": {"cubic_cell_side_angstrom": 10.759, "positions_angstrom": {"O": [[4.908, 1.149, 1.331], [1.239, 4.751, 10.488], [10.559, 5.777, 5.04], [4.439, 8.234, 4.617], [7.165, 3.788, 2.205], [3.101, 3.02, 1.367], [1.378, 7.149, 7.65], [10.727, 0.741, 0.677], [9.747, 6.564, 9.595], [6.134, 8.555, 10.33], [9.415, 9.907, 3.086], [1.986, 7.274, 4.456], [2.65, 6.866, 10.505], [2.589, 5.786, 2.324], [5.655, 6.467, 3.004], [9.691, 9.106, 8.418], [10.557, 4.336, 2.712], [2.686, 0.046, 0.736], [8.322, 7.375, 3.69], [7.149, 0.199, 8.337], [0.111, 4.359, 8.034], [3.69, 3.752, 9.642], [9.475, 0.171, 6.015], [4.161, 8.514, 1.593], [1.945, 1.762, 9.462], [5.949, 4.055, 7.225], [7.056, 8.392, 8.002], [4.81, 6.223, 8.357], [6.655, 0.856, 3.239], [0.917, 8.716, 10.639], [9.058, 3.496, 10.548], [9.563, 8.216, 6.087], [5.03, 5.511, 0.388], [7.335, 5.673, 9.389], [9.619, 1.699, 3.254], [4.66, 2.71, 4.148], [9.7, 2.925, 5.742], [7.761, 6.883, 0.934], [7.801, 0.833, 0.548], [6.264, 2.839, 10.186], [6.678, 8.927, 2.359], [9.745, 1.025, 8.893], [6.824, 7.091, 5.818], [1.457, 1.563, 3.543], [4.016, 0.05, 3.864], [2.647, 4.653, 7.18], [10.582, 6.984, 1.827], [4.632, 10.278, 6.762], [3.697, 8.855, 9.007], [3.992, 1.938, 6.513], [1.869, 9.891, 5.97], [7.117, 1.728, 5.637], [7.717, 4.72, 4.685], [8.343, 2.993, 8.084], [4.583, 5.219, 5.052], [1.799, 4.148, 4.579], [7.065, 9.851, 5.234], [8.621, 5.345, 7.079], [1.471, 2.04, 6.976], [4.323, 0.652, 9.091], [1.477, 9.451, 2.814], [9.04, 9.04, 0.125], [1.294, 10.17, 8.412]], "Sn": [[5.494, 9.738, 8.626], [3.485, 3.663, 5.617], [8.712, 6.427, 5.424], [2.729, 9.208, 4.3], [8.345, 0.53, 4.308], [5.753, 7.273, 1.155], [0.61, 6.711, 10.703], [2.797, 0.547, 7.562], [3.543, 1.663, 10.659], [2.906, 8.972, 0.107], [10.542, 10.278, 9.924], [7.943, 7.663, 9.732], [5.291, 0.922, 5.255], [7.985, 1.742, 9.575], [8.257, 9.676, 7.022], [0.314, 0.257, 2.494], [6.391, 8.109, 4.203], [0.51, 8.818, 7.068], [6.642, 2.053, 1.532], [0.159, 3.007, 4.194], [0.86, 5.998, 3.346], [8.812, 8.306, 1.999], [5.613, 4.575, 9.24], [1.779, 3.518, 8.622], [9.114, 4.712, 8.953], [7.735, 3.562, 6.289], [3.101, 4.887, 0.613]], "Zn": [[10.314, 1.677, 7.144], [3.133, 7.01, 8.423], [5.536, 5.963, 6.625], [9.013, 4.056, 1.608], [3.326, 1.872, 2.948], [6.082, 4.61, 3.648], [5.162, 10.21, 2.227], [0.916, 5.531, 6.596], [3.767, 6.477, 3.811]]}}, "run_times": ["r²SCAN response to a field in our DFT code, 4 runs (99 atoms): 29 to 31 s each on one H100."]}